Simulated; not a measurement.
{"formula": "TlCr5S8", "space_group": "C2/m", "property": "band gap and magnetic moments under pressure", "method": {"name": "r²SCAN, from cells of slightly less and more volume with the shape and atoms relaxed, at 0 K", "program": "dft", "known_error": "In our tests of r²SCAN on nine mostly stiff crystals without moments, the gap's dE/d ln V was on average 1.0 eV from the measured one and its dE/dP 7 meV per GPa, though a soft crystal's error per GPa can be many times that, and those tests say nothing of a magnet's slopes."}, "notes": ["The slopes leave out spin–orbit coupling, which can change them.", "The remaining notes are on the crystal's structure and ground state.", "r²SCAN can choose the wrong magnetic order, or give one to a crystal that really has none."], "caution": "The crystal's structure or ground state is in some doubt; see the notes after the results.", "values": {"gap_slope_with_pressure_meV_per_GPa": -30.4, "gap_slope_with_log_volume_eV": 1.87, "least_direct_gap_slope_with_log_volume_eV": 1.71, "log_moment_slope_with_log_volume": 0.32, "hydrostatic_bulk_modulus_GPa": 61.5}, "structure": {"cell": {"a": 17.769, "b": 3.48, "c": 8.686, "beta": 104.87}, "sites": [["Tl", "2a", 0, 0, 0], ["Cr", "2d", 0, 0.5, 0.5], ["Cr", "4i", 0.1573, 0, 0.4794], ["Cr", "4i", 0.2051, 0, 0.8326], ["S", "4i", 0.0745, 0, 0.6547], ["S", "4i", 0.2615, 0, 0.3448], ["S", "4i", 0.3292, 0, 0.0138], ["S", "4i", 0.4142, 0, 0.6737]], "relaxed_in": "r²SCAN", "starting_structure": "a calculated one from the Materials Project"}, "ground_state": {"method": "r²SCAN", "program": "dft", "energy_above_hull_meV_per_atom": 0, "band_gap_eV": 1.08, "band_gap_with_spin_orbit_eV": 0.99, "magnetic_order": "antiferromagnetic"}, "notes_on_the_results": {"notes": ["With 2% less and more volume (steps of 0.02 in ln V), and the shape and atoms relaxed, in the same magnetic order, the pressure changes by +1.28 and −1.17 GPa, which is a bulk modulus of 61.5 GPa. Each 1% of volume changes a by 0.37%, b by 0.24% and c by 0.46%, and the angles too.", "The r²SCAN gap changes by −40 meV when squeezed and by +35 meV when stretched, so dE/d ln V is 1.87 eV and dE/dP is −30.4 meV per GPa.", "The least direct gap changes by −36 meV when squeezed and by +32 meV when stretched, so its dE/d ln V is 1.71 eV and its dE/dP is −27.8 meV per GPa.", "The integral of the spin density's size, which is 1.16 μB per atom, changes by −0.65% when squeezed and by +0.64% when stretched, so d ln m/d ln V is 0.32.", "The remaining notes are on the crystal's structure and ground state.", "Against the structure on which the magnetic orders were first compared, the lowest one's relaxation strains the crystal by up to 1.4% and shifts atoms by up to 0.09 Å.", "Without a U, the gap in r²SCAN of a compound with moments on an open d shell can be several times too narrow."]}, "run_times": {"this_property": ["r²SCAN relaxation in a fixed cell, 7 runs (28 atoms, 96 k-points, spin-polarised): from 27 s (1 step) to 72 s (4 steps) on 16 vCPUs (AMD EPYC), summing to 6.3 min.", "r²SCAN single point with band energies, 3 runs (28 atoms, 96 k-points, spin-polarised): from 34 s (bands at 36 k-points) to 61 s (bands at 47 k-points) on 16 vCPUs (AMD EPYC), summing to 2.2 min.", "Together these used 2.3 vCPU-hours."]}}